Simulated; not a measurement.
{"formula": "Sc2ZrAl5", "space_group": "I4/mmm", "property": "magnetic ground state among collinear orders", "method": {"name": "r²SCAN", "program": "dft", "known_error": "On metals with no moment on V to Ni or in an f shell in our tests, it told rightly whether a magnet has a net moment or is an antiferromagnet in 4 of 7, gave moments to 7 of 18 that have no magnetic order, and made weak magnets' moments several times too large. Its competing phases and elements may have used any of our builds. Put on one zero, their energies agreed within 0.13 meV per atom in nine of ten, but about one magnetic run in fifty ended in another state."}, "notes": ["The moments are spins alone, and a site's is that within a sphere whose radius is about 0.4 of its atom's shortest bond.", "The polarisation is averaged over about 0.1 eV."], "caution": "Some of these results are doubtful; see the notes after them.", "values": {"magnetic_order": "ferromagnetic", "kind_of_order_is_decided_in_this_method": false, "net_moment_μB_per_formula_unit": 0.62, "magnetisation_T": 0.05, "site_moments_μB": {"Sc": 0.22}, "spin_polarisation_at_fermi_level_percent": 24, "list_of_orders": [{"order": "parallel spins", "energy_meV_per_magnetic_atom": 0}, {"order": "spins opposed in none of the Sc–Sc pairs at 2.92 Å and all at 8.25 Å", "energy_meV_per_magnetic_atom": 7.1}, {"order": "spins opposed in 1/4 of the Sc–Sc pairs at 2.92 Å and none at 8.25 Å", "energy_meV_per_magnetic_atom": 13.8}, {"order": "no moments", "energy_meV_per_magnetic_atom": 16.8}]}, "structure": {"cell": {"a": 4.104, "c": 17.201}, "sites": [["Sc", "4e", 0, 0, 0.2392], ["Zr", "2a", 0, 0, 0], ["Al", "2b", 0, 0, 0.5], ["Al", "8g", 0, 0.5, 0.1228]], "relaxed_in": "r²SCAN", "starting_structure": "a calculated one from the Alexandria database"}, "ground_state": {"method": "r²SCAN", "program": "dft", "energy_above_hull_meV_per_atom": 54}, "notes_on_the_results": {"notes": ["By their coarse meshes of k-points, the list's energies can be several meV off.", "The magnetic order is undecided, since the lowest states are too close to rank with confidence. One of them has opposed spins and no net moment, and the values are for another. DFT often gives a metal weak moments that the real one lacks, so this one's may not be real.", "This is the lowest state found from ten collinear starts. The list's distances and energies, per Sc, are from rougher runs with fewer k-points, on the structure relaxed from parallel spins. With the two compared states relaxed and with the full k-points, the best other state lies 3.9 meV per Sc higher."]}}